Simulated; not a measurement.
{"formula": "Sb6O5F8", "space_group": "P1", "property": "effective masses", "method": {"name": "r²SCAN+rVV10 without spin–orbit coupling or phonons, as the bare bands' conductivity masses, averaged over each edge's carriers at 300 K", "program": "The DFT code and BoltzTraP2 26.3.1", "known_error": "In our tests against HSE06 with spin–orbit coupling, r²SCAN's mean masses were 8% off for the electrons of 12 semiconductors and 13% off for the holes of nine, which were mostly too light."}, "notes": ["A carrier's mass is the harmonic mean over directions.", "The distance to the next band is the least at one k-point, among the states within 0.1 eV of the edge.", "Spin–orbit coupling on its heavy atoms can change the masses markedly.", "Values are capped at 50 mₑ. A heavier mass is only rough, and the interpolation's noise can make it far too light.", "Coordinates of k are in the reciprocal axes of the conventional cell.", "The remaining notes are on the crystal's structure and ground state.", "The gap in r²SCAN+rVV10 is typically 20 to 30% too narrow, by our tests."], "caution": "The crystal's structure or ground state is in some doubt; see the notes after the results.", "structure": {"cell": {"a": 4.159, "b": 5.947, "c": 13.111, "alpha": 83.32, "beta": 86.01, "gamma": 87.27}, "sites": [["Sb", "1a", 0, 0, 0], ["Sb", "1a", 0.0395, 1.0532, 0.2966], ["Sb", "1a", 0.4581, 0.4065, 0.8203], ["Sb", "1a", 0.5528, 0.3713, 0.142], ["Sb", "1a", 0.5599, 0.5384, 0.4972], ["Sb", "1a", 0.9662, 0.9947, 0.6958], ["O", "1a", 0.0618, 0.2623, 0.1582], ["O", "1a", 0.1014, 0.2141, 0.8782], ["O", "1a", 0.5921, 0.195, 0.722], ["O", "1a", 0.5546, 0.0978, 0.2433], ["O", "1a", 0.6017, 0.1884, 0.0221], ["F", "1a", 0.0708, 0.7775, 0.2305], ["F", "1a", 0.1358, 0.5195, 0.719], ["F", "1a", 0.0448, 0.5969, 0.4645], ["F", "1a", 0.5324, 0.8489, 0.4355], ["F", "1a", 0.6546, 0.8001, 0.6428], ["F", "1a", 0.588, 0.4421, 0.3608], ["F", "1a", 0.745, 0.8418, 0.9067], ["F", "1a", 1.0288, 0.1523, 0.5576]], "relaxed_in": "r²SCAN+rVV10", "starting_structure": "a calculated one from the Alexandria database"}, "values": {"electron_mass_mₑ": 2.3, "electron_masses_by_direction_mₑ": {"at 2° from a": 0.95, "at 8° from c": 4.7, "at 6° from the normal to the ac plane": 16}, "electron_density_of_states_mass_mₑ": 2.9, "effective_density_of_conduction_states_at_300_K_per_cm3": 1.2e+20, "conduction_bottom_at": "zone-boundary point k = (0, 0.5, 0)", "distance_to_the_next_conduction_band_eV": 0.28, "hole_mass_mₑ": 1.6, "hole_masses_by_direction_mₑ": {"along a": 0.59, "at 3° from b": 5.1, "normal to the ab plane": "over 50"}, "hole_density_of_states_mass_mₑ": 4.7, "effective_density_of_valence_states_at_300_K_per_cm3": 2.6e+20, "valence_top_at": "Γ", "distance_to_the_next_valence_band_eV": 0.4}, "ground_state": {"method": "r²SCAN+rVV10", "program": "dft", "energy_above_hull_meV_per_atom": 56, "magnetic_order": "none"}, "notes_on_the_results": {"notes": ["Holes, whose edge lies at Γ: 0.59 mₑ along a, 5.11 at 3° from b and 540 normal to the ab plane, with a harmonic mean of 1.57. Their density-of-states mass, with all bands and valleys, is 4.71 mₑ. At the edge's own wavevector, the next band lies 0.56 eV lower. Among the states within 0.1 eV of the edge, that vertical distance falls to about 0.40 eV.", "The remaining notes are on the crystal's structure and ground state.", "The crystal's relaxation moved far from the starting structure.", "Started from a learned potential's guess instead, DFT relaxes the crystal into another form, with space group P1 and 16.87 Å³ per atom, which is 11 meV per atom lower.", "Another structure of this formula, one from the Materials Project in space group P2_1/c, lies 21 meV per atom below the crystal."]}, "run_times": {"this_property": ["r²SCAN+rVV10 single point with band energies, 5 runs (19 atoms, 32 k-points): from 20 s (bands at 91 k-points) to 58 s (bands at 320 k-points) on 16 vCPUs (AMD EPYC), summing to 3.3 min.", "BoltzTraP2, band interpolation and Boltzmann transport (19 atoms, 4 bands, 627 irreducible k-points): 9 s on 4 vCPUs (AMD EPYC).", "Together these used 54 vCPU-minutes."]}}